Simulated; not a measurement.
{"formula": "Nb2CrIr9", "space_group": "P4/mmm", "property": "magnetic ground state among collinear orders", "method": {"name": "r²SCAN", "program": "dft", "known_error": "On metals of V to Ni other than oxides and halides in our tests, it told rightly whether a magnet has a net moment or is an antiferromagnet in 82 of 96, made strong magnets' net moments 14% too large on average, and gave moments to 13 of 22 that have no magnetic order. Its competing phases and elements may have used any of our builds. Put on one zero, their energies agreed within 0.13 meV per atom in nine of ten, but about one magnetic run in fifty ended in another state."}, "notes": ["The moments are spins alone, and a site's is that within a sphere whose radius is about 0.4 of its atom's shortest bond.", "A label such as Ir1 counts that element's sites, in the structure's order.", "The values with spin–orbit coupling rest on a further run, with no atom moved and the spins started along c. All the others leave it out.", "The polarisation is averaged over about 0.1 eV.", "Moments that are too large can reverse the polarisation's sign, as they do in iron.", "r²SCAN puts the magnetic metals Cr, Fe and Co too low in energy beside many of their compounds, so one that has been made can seem unstable, most of all where that element is among its competing phases.", "In our tests r²SCAN made most magnetic metals' net moments too large, a few by over half. A weak moment can be several times too large, and even a large one may not be real."], "caution": "Some of these results are doubtful; see the notes after them.", "values": {"magnetic_order": "ferromagnetic", "kind_of_order_is_decided_in_this_method": false, "net_moment_μB_per_formula_unit": 1.57, "magnetisation_T": 0.1, "site_moments_μB": {"Nb": 0.04, "Cr": 2.43, "Ir1": -0.22, "Ir3": -0.06, "Ir4": -0.14}, "spin_polarisation_at_fermi_level_percent": 37, "with_spin_orbit": {"sizes_of_spin_moments_μB": {"Cr": 2.44, "Ir": {"from": 0.03, "to": 0.22}}, "net_spin_moment_μB_per_formula_unit": 1.57}, "without_it_on_the_same_k_points": {"sizes_of_spin_moments_μB": {"Cr": 2.43, "Ir": {"from": 0.03, "to": 0.22}}, "net_spin_moment_μB_per_formula_unit": 1.58}, "list_of_orders": [{"order": "parallel spins", "energy_meV_per_magnetic_atom": 0}, {"order": "spins opposed in none of the Cr–Cr pairs at 3.87 Å and half at 11.60 Å", "energy_meV_per_magnetic_atom": 5.1}, {"order": "spins opposed in none of the Cr–Cr pairs at 3.87 Å and all at 11.60 Å", "energy_meV_per_magnetic_atom": 15.8}, {"order": "spins opposed in half of the Cr–Cr pairs at 3.87 Å and all at 11.60 Å", "energy_meV_per_magnetic_atom": 110}, {"order": "spins opposed in all of the Cr–Cr pairs at 3.87 Å and none at 11.60 Å", "energy_meV_per_magnetic_atom": 154}]}, "structure": {"cell": {"a": 3.873, "c": 11.603}, "sites": [["Nb", "2g", 0, 0, 0.3299], ["Cr", "1a", 0, 0, 0], ["Ir", "1c", 0.5, 0.5, 0], ["Ir", "2e", 0, 0.5, 0.5], ["Ir", "2h", 0.5, 0.5, 0.332], ["Ir", "4i", 0, 0.5, 0.1628]], "relaxed_in": "r²SCAN", "starting_structure": "a calculated one from the Alexandria database"}, "ground_state": {"method": "r²SCAN", "program": "dft", "energy_above_hull_meV_per_atom": 28}, "notes_on_the_results": {"notes": ["By their coarse meshes of k-points, the list's energies can be several meV off.", "The magnetic order is undecided, since the lowest states are too close to rank with confidence. One of them has opposed spins and no net moment, and the values are for another.", "This is the lowest state found from eight collinear starts. The list's distances and energies, per Cr, are from rougher runs with fewer k-points, on the structure relaxed from parallel spins. With the full k-points, and relaxed only where that promised a gain, the best other state of short period (spins opposed in none of the pairs at 3.87 Å and all at 11.60 Å) lies 6.8 meV per Cr higher. An order that turns over less often, as with two layers up and two down, or unevenly, as with one spin in four, lies closer to parallel spins, at +2.9 meV per Cr with the full k-points, but isn't counted as the best other state. The list leaves out further states, from +111 up."]}}